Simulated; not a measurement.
{"formula": "BaCeAuTeSe2", "space_group": "Cmcm", "property": "orbital make-up of the electronic states", "method": {"name": "r²SCAN+rVV10, with Löwdin's projections of the states", "program": "our DFT code", "known_error": "In our tests on 61 crystals, our DFT code and VASP agreed within 0.05 eV on a centre and 1 point on a share nine times in ten, but another choice of orbitals often changes a share by 10 to 60% of itself, and typically moves a centre by 0.1 eV, or by 0.3 for an early metal's d and 0.7 for a metal's p."}, "notes": ["Our DFT code projects the states on free atoms' orbitals, made orthogonal by Löwdin's method, and our own script averages over energy, so counts and shares are approximate.", "A shell's centre is the mean energy of the middle 80% of its filled states, over all its element's atoms, and its marks are the means around their 10% and 90% points. Its count includes its share of the bonds, so a formally empty shell has one too.", "Energies are from the valence-band top, and states are counted down to −12 eV, or −17 for Ba 5p, Ce 5d, Te 5s, Te 5p and Se 4p. A shell may have gaps between its marks, so its centre is a mean and needn't be a level. Weight in a distant band can pull a mark far out, and the centre too.", "The shares of the highest filled and the lowest empty state are means over any states that are degenerate with them. Those within 0.3 eV can differ, since a flatter band nearby can outweigh that state.", "The rest of the states lies in shells that aren't named, such as most elements' outer s, or in no orbital, as between the atoms. Most metals' empty p shells aren't projected on, so their neighbours' counts and shares take in part of that weight.", "The empty d shell of Ba is projected on for the shares, and not for the counts.", "The d shells of Ba and Ce are wide enough to take in part of the neighbours' states, so their weight in the filled states can be too high.", "The remaining notes are on the crystal's structure and ground state.", "r²SCAN leaves the 4f electron of trivalent Ce at the Fermi level, which can make an insulator a metal. A partly filled 4f shell has several states in r²SCAN, and a calculation can end in one that is up to 0.1 eV per atom above the lowest.", "r²SCAN+rVV10 can choose the wrong magnetic order, or give one to a crystal that really has none."], "caution": "The crystal's structure or ground state is in some doubt; see the notes after the results.", "structure": {"cell": {"a": 4.353, "b": 14.618, "c": 11.459}, "sites": [["Ba", "4c", 0, 0.2274, 0.25], ["Ce", "4a", 0, 0, 0], ["Au", "4c", 0, 0.5282, 0.25], ["Te", "4c", 0, 0.9092, 0.25], ["Se", "8f", 0, 0.3662, 0.5639]], "relaxed_in": "r²SCAN+rVV10", "starting_structure": "a calculated one from the Open Quantum Materials Database"}, "values": {"filled_shells": {"Ba 5p": {"electrons_per_atom": 6.0, "centre_eV": -13.86, "lower_mark_eV": -14.2, "upper_mark_eV": -12.8}, "Ce 5d": {"electrons_per_atom": 1.9, "centre_eV": null, "lower_mark_eV": null, "upper_mark_eV": -1.7}, "Ce 4f": {"electrons_per_atom": 1.3, "centre_eV": -0.2, "lower_mark_eV": -1.8, "upper_mark_eV": 0.0}, "Au 5d": {"electrons_per_atom": 9.7, "centre_eV": -4.48, "lower_mark_eV": -5.2, "upper_mark_eV": -2.0}, "Te 5s": {"electrons_per_atom": 1.7, "centre_eV": -11.49, "lower_mark_eV": -12.0, "upper_mark_eV": -9.0}, "Te 5p": {"electrons_per_atom": 4.7, "centre_eV": -2.96, "lower_mark_eV": -5.3, "upper_mark_eV": -1.2}, "Se 4p": {"electrons_per_atom": 4.9, "centre_eV": -2.88, "lower_mark_eV": -5.0, "upper_mark_eV": -1.5}}, "shares_within_0.3_eV_of_the_valence_band_top_percent": {"Ce 4f": 99}, "shares_within_0.3_eV_of_the_conduction_band_bottom_percent": {"Ce 4f": 83, "Ce 5d": 7, "Ba 5d": 5, "Se 4p": 1, "Te 5p": 1, "the rest": 3}, "shares_of_the_highest_filled_state_percent": {"Ce 4f": 100}, "shares_of_the_lowest_empty_state_percent": {"Ba 5d": 31, "Ce 5d": 30, "Ce 4f": 24, "Se 4p": 3, "Au 5d": 2, "the rest": 10}, "other_spins_edge_below_the_valence_band_top_eV": 0.55, "other_spins_edge_above_the_conduction_band_bottom_eV": 0.13, "top_and_bottom_have_opposite_spins": false}, "ground_state": {"method": "r²SCAN+rVV10", "program": "our DFT code", "energy_above_hull_meV_per_atom": 57, "magnetic_order": "ferromagnetic", "kind_of_order_is_decided_in_this_method": false}, "notes_on_the_results": {"notes": ["Part of Ce 5d lies far down, among the s bands, which pull its lower mark down to −10.9 eV, and can pull its centre too, which comes out at −3.70 eV, so neither is given as a value.", "The highest energy at which Ba 5p holds most of the states is −13.66 eV, and the next band begins 0.30 eV above that.", "These states are calculated without spin–orbit coupling, which would split Au 5d, Ba 5p, Ce 4f, Se 4p and Te 5p.", "The remaining notes are on the crystal's structure and ground state.", "The magnetic order is undecided, since the states that were compared may fill their orbitals differently.", "Beside the open 4f shell of trivalent Ce, the gap in r²SCAN+rVV10 usually opens at the 4f levels, and one of this size was typically a third of HSE06's in our tests."]}, "run_times": {"this_property": ["Our DFT code, r²SCAN+rVV10 single point with density of states, 2 runs (12 atoms, 147 k-points, 845-point k-mesh for the density of states, spin-polarised): 6.3 to 8.4 min each on 16 vCPUs (Intel Xeon).", "Of these, the runs added for the analysis of the shells (methods run: r²SCAN+rVV10) used 2.2 vCPU-hours.", "Of these, the runs added for the analysis of the band edges (methods run: r²SCAN+rVV10) used 1.7 vCPU-hours.", "A calculation may also rest on runs that weren't added for it."]}}